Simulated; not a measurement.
{"formula": "NaMnICl2", "space_group": "P2_1/m", "property": "relaxed structure and formation energy", "method": {"name": "r²SCAN+U+rVV10 (U = 1.7 eV on Mn)", "program": "dft", "known_error": "On oxides and halides with a U in our tests, it missed measured formation enthalpies by 0.03 eV per atom and volumes by 2% on average. Its competing phases and elements may have used any of our builds. Put on one zero, their energies agreed within 0.13 meV per atom in nine of ten, but about one magnetic run in fifty ended in another state."}, "notes": ["A learned potential took the relaxation's first steps, and DFT finished it. No distortion of lower symmetry was looked for, except any that an order of spins or orbitals brings, so the crystal may be unstable against one.", "The values with spin–orbit coupling rest on a further run, with no atom moved and the spins started along c. All the others leave it out.", "The hull is built from a list of measured and predicted phases of these elements, in the same method. Most of those were relaxed by a learned potential and then loosely by DFT, which in a few left the potential's cell as it was.", "The energies of the metals with a U, and of O₂, F₂ and Cl₂, each have a shift that is fitted to measured formation enthalpies.", "A label such as Cl1 counts that element's sites, in the structure's order.", "The formation energy is relative to bcc Na, Mn's fitted energy, solid I₂ and Cl₂'s fitted energy.", "Our list of phases has no other structure of this formula, so none was compared.", "Its gap is called direct or indirect in the zone of the magnetic cell, which is twice as large as the crystal's primitive cell and folds its bands.", "In our tests on five chlorides and bromides, the gap in r²SCAN with a U was up to 1.5 eV too narrow.", "With spin–orbit coupling a gap in r²SCAN+U+rVV10 is usually too narrow, so it needn't be nearer the real one than the gap without.", "r²SCAN+U+rVV10 can choose the wrong magnetic order, or give one to a crystal that really has none."], "values": {"formation_energy_eV_per_atom": -1.486, "energy_above_hull_meV_per_atom": 97, "band_gap_eV": 3.75, "gap_is_direct": true, "least_direct_gap_eV": 3.75, "density_g_per_cm3": 2.85, "volume_Å3_per_atom": 32.11, "magnetic_order": "antiferromagnetic", "kind_of_order_is_decided_in_this_method": true, "net_moment_μB_per_formula_unit": 0.0, "formation_energy_with_spin_orbit_eV_per_atom": -1.48, "band_gap_with_spin_orbit_eV": 3.6, "dimensions_of_bonding": 3, "is_polar": false, "nearest_neighbours_Å": {"Mn–Cl": 2.41, "Mn–I": 2.71, "Na–Cl": 2.76}, "neighbours": {"Na": "3 Cl (2 at 2.76 and 1 at 2.88 Å) and 3 I (1 at 3.24 and 2 at 3.30 Å) [distorted NaCl₃I₃ trigonal prism]", "Mn": "4 Cl (1 at 2.41, 2 at 2.51 and 1 at 2.62 Å) and 1 I at 2.71 Å [MnCl₄I trigonal bipyramid]", "I": "1 Mn at 2.71 Å and 3 Na (1 at 3.24 and 2 at 3.30 Å)", "Cl1": "3 Mn (2 at 2.51 and 1 at 2.62 Å)", "Cl2": "1 Mn at 2.41 Å and 3 Na (2 at 2.76 and 1 at 2.88 Å)"}, "shortest_distances_of_other_pairs_Å": {"Mn–Mn": 3.88}, "lowest_mixture_of_other_formulas": [{"formula": "Na6MnCl8", "space_group": "Fm-3m", "share_of_atoms": 0.5, "formation_energy_eV_per_atom": -2.003, "structure_is_from": "the Materials Project"}, {"formula": "MnI2", "space_group": "P-3m1", "share_of_atoms": 0.3, "formation_energy_eV_per_atom": -0.848, "structure_is_from": "the Materials Project"}, {"formula": "MnCl2", "space_group": "R-3m", "share_of_atoms": 0.2, "formation_energy_eV_per_atom": -1.635, "structure_is_from": "the Materials Project"}], "energy_above_that_mixture_meV_per_atom": 97}, "structure": {"cell": {"a": 7.54, "b": 4.334, "c": 10.208, "beta": 105.75}, "sites": [["Na", "2e", 0.2401, 0.25, 0.4267], ["Mn", "2e", 0.4551, 0.25, 0.8367], ["I", "2e", 0.0939, 0.25, 0.6969], ["Cl", "2e", 0.3882, 0.25, 0.0757], ["Cl", "2e", 0.5781, 0.25, 0.6423]], "relaxed_in": "r²SCAN+U+rVV10 (U = 1.7 eV on Mn)", "before_relaxation": {"source": "a calculated one from the Alexandria database", "space_group": "P2_1/m", "cell": {"a": 7.683, "b": 4.51, "c": 10.184, "beta": 106.48}, "sites": [["Na", "2e", 0.2435, 0.25, 0.4221], ["Mn", "2e", 0.4536, 0.25, 0.8367], ["I", "2e", 0.1005, 0.25, 0.6947], ["Cl", "2e", 0.4083, 0.25, 0.0807], ["Cl", "2e", 0.5844, 0.25, 0.648]]}}, "notes_on_the_results": {"notes": ["Through its 3 I and 3 Cl, Na shares edges with 6 Na and 1 Mn, and corners with 4 Mn. Through its 1 I and 4 Cl, Mn shares edges with 1 Na and 2 Mn, and corners with 4 Na and 2 Mn (Mn–Cl–Mn 119°).", "Occupations of the d shells' natural orbitals, out of 1 for each spin, with U = 1.7 eV on Mn: Mn, majority 1.00 × 4, 0.99 and minority 0.11, 0.06, 0.05, 0.03, 0.02."]}, "run_times": {"relaxation_and_ground_state": ["The learned potential PET-OMat, first guess at the structure, which DFT may not use (10 atoms): 11 s on 4 vCPUs (AMD EPYC).", "r²SCAN+U+rVV10 single point, 10 runs (spin-polarised): from 14 s to 32 s (both of those: 20 atoms, 12 k-points, light settings) on 4 vCPUs (Intel Xeon), summing to 3.4 min.", "r²SCAN+U+rVV10 single point, 9 runs (spin-polarised): from 8 s (20 atoms, 15 k-points, light settings) to 33 s (20 atoms, 72 k-points) on 16 vCPUs (Intel Xeon), summing to 2.3 min.", "r²SCAN+U+rVV10 relaxation (10 atoms, 32 k-points, spin-polarised, 6 steps): 25 s on 16 vCPUs (Intel Xeon).", "r²SCAN+U+rVV10 single point with band energies, 3 runs (20 atoms, spin-polarised): from 13 s (15 k-points, bands at 12 k-points) to 2.4 min (72 k-points, bands at 73 k-points) on 16 vCPUs, summing to 3.5 min.", "r²SCAN+U+rVV10+SOC single point with band energies, 2 runs (20 atoms, 15 k-points): 44 s (bands at 12 k-points) and 70 s (with a search for the band edges over many further k-points) on 16 vCPUs (Intel Xeon).", "Together these used 2.4 vCPU-hours."]}}